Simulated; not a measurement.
{"formula": "Ag2VF7", "space_group": "C2/c", "property": "band gap under pressure", "method": {"name": "r²SCAN, from cells of slightly less and more volume with the shape and atoms relaxed, at 0 K", "program": "dft", "known_error": "In our tests of r²SCAN on nine mostly stiff crystals without moments, the gap's dE/d ln V was on average 1.0 eV from the measured one and its dE/dP 7 meV per GPa, though a soft crystal's error per GPa can be many times that."}, "notes": ["The remaining notes are on the crystal's structure and ground state.", "r²SCAN puts Cu's and Ag's filled d levels too high, so such a compound's gap is typically 1 to 2 eV too narrow, and can close."], "caution": "Some of these results are doubtful; see the notes after them.", "values": {"gap_slope_with_pressure_meV_per_GPa": -47.9, "gap_slope_with_log_volume_eV": 1.4, "least_direct_gap_slope_with_log_volume_eV": 1.4, "hydrostatic_bulk_modulus_GPa": 29.1}, "structure": {"cell": {"a": 11.578, "b": 7.918, "c": 7.914, "beta": 129.83}, "sites": [["Ag", "8f", 0.2009, 0.1248, 0.3415], ["V", "4e", 0, 0.7357, 0.25], ["F", "4e", 0, 0.2479, 0.25], ["F", "8f", 0.1032, 0.0974, 0.9542], ["F", "8f", 0.1044, 0.4192, 0.9598], ["F", "8f", 0.1351, 0.2516, 0.7105]], "relaxed_in": "r²SCAN", "starting_structure": "a calculated one from the Alexandria database"}, "ground_state": {"method": "r²SCAN", "program": "dft", "energy_above_hull_meV_per_atom": 56, "band_gap_eV": 0.47, "magnetic_order": "none"}, "notes_on_the_results": {"notes": ["With 2% less and more volume (steps of 0.02 in ln V), and the shape and atoms relaxed, the pressure changes by +0.63 and −0.54 GPa, which is a bulk modulus of 29.1 GPa. Each 1% of volume changes a by 0.20%, b by 0.45% and c by 0.38%, and the angles too.", "The r²SCAN gap changes by −27 meV when squeezed and by +29 meV when stretched, so dE/d ln V is 1.40 eV and dE/dP is −47.9 meV per GPa.", "The gap stays direct, so the least direct gap has nearly the same slope.", "Its elastic constants didn't settle whether the structure is mechanically stable, and these results are for it with its symmetry kept."]}, "run_times": {"this_property": ["r²SCAN relaxation in a fixed cell, 9 runs (20 atoms, 144 k-points): from 13 s (4 steps) to 21 s (2 steps) on 16 vCPUs, summing to 2.6 min.", "r²SCAN single point with band energies, 3 runs (20 atoms, 96 k-points): from 12 s (bands at 24 k-points) to 15 s (bands at 53 k-points) on 16 vCPUs (Intel Xeon), summing to 40 s.", "Together these used 53 vCPU-minutes."]}}